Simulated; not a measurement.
{"formula": "Hf3Re2Zn", "space_group": "P4/mmm", "property": "plasma frequency and Fermi velocity", "method": {"name": "r²SCAN", "program": "The DFT code and BoltzTraP2 26.3.1", "known_error": "In our tests on 28 metals, its plasma frequencies missed the measured ones by 13% in the median and were mostly too high, most of all in the magnets Fe and FeSn, at 1.7 and 2.6 times the measured."}, "notes": ["BoltzTraP2 interpolated the bands from 192 irreducible k-points. The sums over the Fermi surface are at 300 K, without spin–orbit coupling. The plasma frequency is Drude's, unscreened. All electrons are taken to have one mean free path λ, which isn't calculated. Correlations that make electrons heavier are left out."], "structure": {"cell": {"a": 3.305, "c": 9.737}, "sites": [["Hf", "1a", 0, 0, 0], ["Hf", "2g", 0, 0, 0.3249], ["Re", "2h", 0.5, 0.5, 0.1715], ["Zn", "1d", 0.5, 0.5, 0.5]], "relaxed_in": "r²SCAN", "starting_structure": "a calculated one from the Alexandria database"}, "values": {"plasma_frequency_eV": 4.46, "rms_fermi_velocity_1e5_m_per_s": 4.83, "resistivity_times_mean_free_path_1e-16_ohm_m2": 13.6, "lowest_plasma_frequency_eV": 4.17, "highest_plasma_frequency_eV": 4.6, "resistivity_times_mean_free_path_along_best_axis_1e-16_ohm_m2": 12.3, "resistivity_times_mean_free_path_along_worst_axis_1e-16_ohm_m2": 17.4}, "ground_state": {"method": "r²SCAN", "program": "dft", "energy_above_hull_meV_per_atom": 3, "magnetic_order": "none"}, "notes_on_the_results": {"notes": ["The plasma frequency is 4.60 eV in the ab plane and 4.17 along c, with a root mean square of 4.46. On their own k-mesh, these sums have 0.58 states per eV and atom at the Fermi level.", "The resistivity times λ is 12.3 × 10⁻¹⁶ Ω m² in the ab plane and 17.4 along c, with a harmonic mean of 13.6."]}, "run_times": {"this_property": ["r²SCAN single point with band energies, 3 runs (6 atoms, 392 k-points): from 8 s (bands at 84 k-points) to 16 s (bands at 320 k-points) on 4 vCPUs (AMD EPYC), summing to 34 s.", "BoltzTraP2, band interpolation and Boltzmann transport, 2 runs (6 atoms, 7 bands): 6 s (84 irreducible k-points) and 6 s (192 irreducible k-points) on 4 vCPUs (Intel Xeon).", "Together these used 3.1 vCPU-minutes."]}}